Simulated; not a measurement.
{"formula": "SrZr4(PO4)6", "space_group": "R-3", "property": "point defect", "of": {"defect": "N on O's site", "site": ["O", "18f", 0.0025, 0.1822, 0.0881]}, "method": {"name": "HSE06 supercell at one k-point, with the atoms held where r²SCAN left them after a search in PBEsol, and corrected for its size", "program": "VASP 6.6.1, with our DFT code for the band gap and the permittivities, and pydefect 0.10.1 for the correction"}, "notes": ["Each charge's spin was chosen at a k-point that splits degenerate levels, and in PBEsol unless another came close there, so a higher one may be the true one. Only the nearest neighbours are listed, so longer bonds may be left out.", "The remaining notes are on the crystal's structure and ground state.", "The gap in r²SCAN is typically 20 to 30% too narrow, by our tests."], "caution": "Some of these results are doubtful; see the notes after them.", "values": {"host_band_gap_eV": 6.41, "stable_charges": [1, 0, -1], "transition_levels": [{"charges": "+1/0", "above_valence_band_eV": 1.44, "below_conduction_band_eV": 4.97}, {"charges": "0/-1", "above_valence_band_eV": 2.67, "below_conduction_band_eV": 3.74}]}, "structure": {"cell": {"a": 8.738, "c": 23.458}, "sites": [["Sr", "3a", 0, 0, 0], ["Zr", "6c", 0, 0, 0.1496], ["Zr", "6c", 0, 0, 0.3559], ["P", "18f", 0.0083, 0.2907, 0.7476], ["O", "18f", 0.0025, 0.1822, 0.0881], ["O", "18f", 0.0035, 0.8086, 0.1972], ["O", "18f", 0.0568, 0.2201, 0.4029], ["O", "18f", 0.0652, 0.2187, 0.6975]], "relaxed_in": "r²SCAN", "starting_structure": "a calculated one from the Materials Project"}, "ground_state": {"method": "r²SCAN", "program": "our DFT code", "energy_above_hull_meV_per_atom": 0, "magnetic_order": "none"}, "notes_on_the_results": {"notes": ["Charges from +1 to −1 were calculated, in a supercell of 105 atoms whose images lie 9.3 Å apart. There, at one mean-value k-point, away from Γ, VASP relaxed twelve defect structures with PBEsol, and then, with r²SCAN, the best at each charge that the defect held. A relaxation stops, often at its first step in the second functional, once it is predicted to gain under 4 meV more in the first or 8 meV in the second, and that gain is counted. One that runs out of steps may have up to 50 meV left. The size correction (after Kumagai and Oba) uses a static permittivity of 8.9 to 11.9 by axis. Of three sites it is on the one that is lowest at a charge of −1, by 0.02 and 0.29 eV in PBEsol. Its other charges were started only there, and on another site its levels may differ. Of the four sites that O has, only three were calculated.", "VASP then ran HSE06 on three of the defect's structures and on the perfect cell, with the atoms held. Those are the states that were stable in r²SCAN or might become so, and the hybrid hasn't tested any other charge. The valence-band top is the perfect cell's highest level, moved by r²SCAN's step from its k-point to the true top, and the gap of 6.4 eV is HSE06's by our DFT code.", "As the Fermi level rises through the gap, the defect's charge goes from +1 to 0, then −1. (+1/0) lies 1.44 eV above the valence-band top and 4.97 eV below the conduction-band bottom. (0/−1) lies 2.67 eV above the valence-band top and 3.74 eV below the conduction-band bottom.", "Counting from the valence-band top, the study from r²SCAN's energies, in the same gap, has (+1/0) at 1.50 eV; (0/−1) at 2.70 eV.", "At a charge of −1, it has 1 P at 1.55 Å and 1 Zr at 2.02 Å, where O had 1 P at 1.54 Å and 1 Zr at 2.14 Å. At a charge of 0, with one unpaired electron and 79% of the atoms' spin on one N, it has 1 P at 1.62 Å and 1 Zr at 2.23 Å, where O had 1 P at 1.54 Å and 1 Zr at 2.14 Å. At a charge of +1, with two unpaired electrons and 78% of the atoms' spin on one N, it has 1 P at 1.67 Å and 1 Zr at 2.36 Å, where O had 1 P at 1.54 Å and 1 Zr at 2.14 Å, and lies 0.3 Å off the site.", "HSE06 often makes so wide a gap too narrow, by a few tenths of an eV or, in the widest, by over 2 eV, so levels may lie further from one edge or both than is given, and one just inside the true gap may be missed."], "on_the_method": {"known_error": "Only two deep acceptors' levels were checked, which were 0.06 and 0.13 eV deeper than measured."}}, "run_times": {"this_property": ["Our DFT code, r²SCAN single point (35 atoms, 25 k-points): 13 s on 4 vCPUs (AMD EPYC).", "Our DFT code, HSE06 single point with band energies (35 atoms, 16 k-points, bands at 1 k-point): 96 s on 16 vCPUs (AMD EPYC).", "Our DFT code, r²SCAN single point with band energies (35 atoms, 50 k-points, bands at 4 k-points): 13 s on 16 vCPUs (AMD EPYC).", "Our DFT code, r²SCAN DFPT Γ-point phonons, permittivity and Born charges with their ground state (35 atoms, 25 k-points, further k-points of its own for the field's response): 83 s on 16 vCPUs (AMD EPYC).", "pydefect, finite-size charge corrections, 13 runs: 2 to 6 s each on 4 vCPUs (AMD EPYC), summing to 40 s.", "Its runs, timed or not, include those on the perfect crystal, and the semilocal search for the defect's structures."]}}